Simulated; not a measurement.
{"reaction": "SiMe3(NC4H8) → SiMe3 + NC4H8", "what": "Loss of NC4H8 from trimethyl(pyrrolidino)silane as a radical, in the gas", "ligands": {"Me": "methyl", "NC4H8": "pyrrolidino"}, "about": "Each species is calculated as one uncharged molecule in vacuum, in its lowest form found, whatever its form in a real solid, liquid or vapour. Molecules are chosen to fill series, and some have never been made.", "series": ["Loss of NC4H8 from MMe3(NC4H8) as a radical, in the gas", "Loss of X from SiMe3X as a radical, in the gas", "Loss of NC4H8 from Si(NC4H8)Z3 as a radical, in the gas"], "method": {"program": "The DFT code, in Gaussian basis sets, with all electrons and scalar relativity (X2C).", "structures": "Shapes, conformers and spins were searched with the learned potential OrbMol-v2. The lowest few of each spin were then relaxed in PBE0-D3(BJ), which also gave the harmonic vibrations. That used x2c-TZVPPall on C and H, and the energies' basis on other atoms.", "energies": "Single points on those structures, each with a search for lower electronic states, in x2c-TZVPPall (quadruple zeta from K on) with added diffuse functions, and with no counterpoise correction. Open shells are unrestricted, and so is a singlet where that lowers it. Each species has the spin that is lowest in ωB97M-V, which is the main method. ωB97M(2) is a double hybrid.", "CCSD(T)": "On restricted Hartree–Fock orbitals, in x2c-TZVPPall, plus MP2's change on going to x2c-QZVPPall with added diffuse functions. Hf to Hg instead have cc-pwCVTZ-PP and cc-pwCVQZ-PP, with core potentials. The valence is correlated, with any shells just under it, and the rest is frozen. It isn't extrapolated to a complete basis.", "thermal_terms": "An ideal gas at 1 bar, of rigid rotors with PBE0-D3(BJ)'s unscaled harmonic vibrations. The entropy of modes under about 100 cm⁻¹ is damped by Grimme's formula. Only one conformer counts, so entropies and free energies of floppy molecules are rough. All the methods share these terms, and the spin–orbit shift.", "charges_and_bond_orders": "Intrinsic charges and spin populations come from the DFT code's own form of intrinsic atomic orbitals, and bond orders are Wiberg–Mayer indices in similar orbitals.", "spin_orbit_coupling": "Only degenerate radicals' first-order lowering is counted, from their PBE0 orbitals, or for a free atom from the DFT code's built-in PBE atom."}, "check_against_measurements": "This reaction counts as unchecked, as the check had too few cases like it. On 36 measured main-group bond enthalpies (nearly all to H, halogens or alkyls, and none of them to Ga or In), ωB97M-V is off by a mean of 10 kJ/mol (3.1%), and passes the marks that were set beforehand.", "check_of_the_search": "Of 139 random reactions that were searched again, with 2.5 times the effort and other random starts, 0 of 263 species and 2 of 32 saddles came out over 4 kJ/mol lower. The largest fall in a barrier was 41 kJ/mol (13%). The reaction enthalpies moved by a mean of 0.1 kJ/mol (0.04%). That leaves out 1 whose repeat hadn't ended.", "products_less_reactants": {"enthalpy_at_298_K_kJ_per_mol": {"ωB97M-V": 399.2, "PBE0-D3(BJ)": 369.0, "r²SCAN-D4": 355.1, "ωB97M(2)": 400.4, "CCSD(T)": 396.0}, "agreement": "The 5 values agree on its sign. They span 45 kJ/mol, or 11% of ωB97M-V's.", "its_parts_kJ_per_mol": {"ωB97M-V electronic energy": 412.9, "spin–orbit shift": 0.0, "PBE0-D3(BJ) zero-point energy": -14.5, "heating to 298 K": 0.8}, "PBE0-D3(BJ)_entropy_at_298_K_J_per_mol_K": 183, "ωB97M-V_Gibbs_energy_at_1_bar_kJ_per_mol": {"298 K": 345, "500 K": 305, "700 K": 266}, "D3(BJ)_dispersion's_part_of_PBE0's_value_kJ_per_mol": 17.1}, "the_broken_bond_in_PBE0-D3(BJ)": {"ligand": "NC4H8", "distances_Å": {"Si–N": 1.731}, "bond_order": 0.84, "relaxed_force_constant_N_per_m": 376, "ligand's_intrinsic_charge_e": -0.37, "ligand's_Bader_charge_e": -0.79, "electronic_energy_to_part_the_unrelaxed_fragments_kJ_per_mol": 400, "their_relaxation_afterwards_kJ_per_mol": {"the rest": -1, "the ligand": -17}}, "ceilings_on_the_rate": {"method": "A rough ceiling, as no path was searched: the equilibrium constant, times the rate at which the two products would rejoin if every collision of hard spheres 5 Å across did so, and at most kT/h. A barrier to rejoining, a change of spin or the need to line up makes the real rate lower, perhaps by powers of ten. It's the forward rate alone, in the high-pressure limit, so a small molecule at a reactor's pressure can be far slower, and a surface far faster. The rates aren't checked against measurements, and an error of 10 kJ/mol changes one 8-fold at 300 °C. The methods share their entropies, whose error can be tenfold too, and isn't in the spread.", "200 °C": {"log10_of_the_rate_per_s": {"ωB97M-V": -24.5, "PBE0-D3(BJ)": -21.1, "r²SCAN-D4": -19.6, "ωB97M(2)": -24.6, "CCSD(T)": -24.1}, "spread_across_methods_in_powers_of_ten": 5.0, "in_ωB97M-V": {"set_by": "the products' parting", "ΔH_kJ_per_mol": 398, "log10_of_the_prefactor_of_exp(−ΔH/RT)_per_s": 19.5}}, "300 °C": {"log10_of_the_rate_per_s": {"ωB97M-V": -16.7, "PBE0-D3(BJ)": -14.0, "r²SCAN-D4": -12.7, "ωB97M(2)": -16.8, "CCSD(T)": -16.4}, "spread_across_methods_in_powers_of_ten": 4.1, "in_ωB97M-V": {"set_by": "the products' parting", "ΔH_kJ_per_mol": 397, "log10_of_the_prefactor_of_exp(−ΔH/RT)_per_s": 19.4}}, "400 °C": {"log10_of_the_rate_per_s": {"ωB97M-V": -11.3, "PBE0-D3(BJ)": -9.0, "r²SCAN-D4": -7.9, "ωB97M(2)": -11.4, "CCSD(T)": -11.0}, "spread_across_methods_in_powers_of_ten": 3.5, "in_ωB97M-V": {"set_by": "the products' parting", "ΔH_kJ_per_mol": 396, "log10_of_the_prefactor_of_exp(−ΔH/RT)_per_s": 19.4}}}, "species": [{"species": "SiMe3(NC4H8)", "name": "trimethyl(pyrrolidino)silane", "formula": "C7H17NSi", "spin": "singlet", "starts_relaxed": {"by the learned potential": 24, "by DFT, until clearly higher": 2}, "in_PBE0-D3(BJ)": {"bonds_to_the_centre": [{"ligand": "Me", "count": 3, "distances_Å": {"Si–C": 1.87}, "bond_order": 0.88, "relaxed_force_constant_N_per_m": 287, "ligand's_intrinsic_charge_e": -0.3}, {"ligand": "NC4H8", "count": 1, "distances_Å": {"Si–N": 1.731}, "bond_order": 0.84, "relaxed_force_constant_N_per_m": 376, "ligand's_intrinsic_charge_e": -0.37}], "angles_degrees": {"C–Si–C": [109, 111], "C–Si–N": [108, 113]}, "centre's_charge_e": {"intrinsic": 1.29, "Bader": 2.93}, "dipole_moment_D": 0.27, "highest_filled_level_eV": -6.04, "orbital_gap_eV": 5.79, "zero_point_energy_kJ_per_mol": 604.6, "entropy_at_298_K_J_per_mol_K": 454, "strongest_harmonic_infrared_bands_[cm⁻¹,km/mol]": [[853, 161], [886, 111], [1111, 148], [1271, 113], [2939, 163]], "atoms_Å": "Si 0.000 0.000 0.000; C 0.933 1.010 -1.267; H 0.313 1.248 -2.134; H 1.801 0.453 -1.630; H 1.290 1.948 -0.837; C 1.117 -0.473 1.423; H 1.480 0.413 1.949; H 0.606 -1.112 2.146; H 1.984 -1.027 1.055; C -0.637 -1.566 -0.819; H -1.196 -2.181 -0.111; H 0.184 -2.173 -1.210; H -1.302 -1.331 -1.654; C -2.826 1.918 2.131; C -2.924 2.657 0.783; C -2.179 1.752 -0.205; N -1.277 0.985 0.630; C -2.042 0.640 1.811; H -2.281 2.520 2.859; H -3.804 1.693 2.559; H -2.436 3.630 0.844; H -3.956 2.827 0.473; H -1.632 2.314 -0.963; H -2.902 1.105 -0.730; H -2.747 -0.186 1.617; H -1.389 0.329 2.627"}}, {"species": "SiMe3", "name": "trimethylsilicon", "formula": "C3H9Si", "spin": "doublet", "⟨S²⟩_in_ωB97M-V": 0.751, "starts_relaxed": {"by the learned potential": 16, "by DFT, until clearly higher": 1}, "in_PBE0-D3(BJ)": {"bonds_to_the_centre": [{"ligand": "Me", "count": 3, "distances_Å": {"Si–C": 1.879}, "bond_order": 0.93, "relaxed_force_constant_N_per_m": 273, "ligand's_intrinsic_charge_e": -0.28}], "angles_degrees": {"C–Si–C": [110]}, "centre's_charge_e": {"intrinsic": 0.85, "Bader": 2.1}, "centre's_intrinsic_spin_population": 0.89, "dipole_moment_D": 0.73, "highest_filled_level_eV": -5.2, "orbital_gap_eV": 3.71, "zero_point_energy_kJ_per_mol": 287.4, "entropy_at_298_K_J_per_mol_K": 337, "strongest_harmonic_infrared_bands_[cm⁻¹,km/mol]": [[725, 30], [860, 192], [1261, 46], [3029, 30], [3112, 22]], "atoms_Å": "Si 0.000 0.000 0.000; C 0.054 0.152 1.872; H -0.564 -0.611 2.349; H 1.072 0.048 2.250; H -0.323 1.133 2.182; C 1.090 1.308 -0.794; H 0.731 2.309 -0.529; H 1.080 1.225 -1.882; H 2.124 1.222 -0.457; C -1.767 0.159 -0.618; H -2.412 -0.603 -0.177; H -2.173 1.140 -0.350; H -1.819 0.059 -1.704"}}, {"species": "NC4H8", "name": "the neutral radical of the pyrrolidino ligand", "formula": "C4H8N", "smiles": "C1CC[N]C1", "spin": "doublet", "⟨S²⟩_in_ωB97M-V": 0.754}], "run_times": ["search over shapes, conformers and spins, with the learned potential OrbMol-v2, 3 runs (13 to 26 atoms): 18 to 28 s each on 4 vCPUs (AMD EPYC, Intel Xeon).", "PBE0-D3(BJ) relaxations and vibrations, in the DFT code (26 atoms): 102 s on 8 vCPUs (AMD EPYC).", "single points in four functionals, with PBE0's charges and bond orders, in the DFT code (26 atoms): 89 s on 8 vCPUs (AMD EPYC).", "PBE0-D3(BJ) relaxations and vibrations, in the DFT code, 2 runs (13 atoms): 30 to 39 s each on 4 vCPUs (AMD EPYC).", "single points in four functionals, with PBE0's charges and bond orders, in the DFT code, 2 runs (13 atoms): 47 to 62 s each on 4 vCPUs (AMD EPYC).", "CCSD(T) in a triple-zeta basis, and MP2 in a quadruple-zeta one, in the DFT code (26 atoms): 391 s on 32 vCPUs (AMD EPYC).", "CCSD(T) in a triple-zeta basis, and MP2 in a quadruple-zeta one, in the DFT code, 2 runs (13 atoms): 43 to 80 s each on 16 vCPUs (AMD EPYC).", "PBE0-D3(BJ) single points of the two unrelaxed fragments, in the DFT code (13 atoms): 5 s on 8 vCPUs (AMD EPYC)."]}